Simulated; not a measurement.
{"series": "Loss of X from PCl2X as a radical, in the gas", "what_changes": "the ligand X", "about": "These values are gathered from the members' own records, and the series may have further members that aren't given here. A pair of members is compared in the methods that have both. The methods disagree on it if two put it in opposite orders, each by more than any stated margin, and it's otherwise too close to tell if one is within that margin. Signs are counted likewise. A percentage is null where the mean size is within the margin. Agreement between methods doesn't show that they're right.", "quantities": [{"quantity": "the reaction's enthalpy at 298 K, in kJ/mol", "methods_and_checks": ["Single points, in Gaussian bases, on PBE0-D3(BJ) structures, with shared vibrational and spin–orbit terms. CCSD(T) is in a triple-zeta basis, with MP2's correction to quadruple zeta. A member may never have been made. The check that follows covers only the members that are marked as within it. On 36 measured main-group bond enthalpies (nearly all to H, halogens or alkyls, and none of them to Ga or In), ωB97M-V is off by a mean of 10 kJ/mol (3.1%), and passes the marks that were set beforehand."], "members": [{"member": "PHCl2 (X = H)", "note": "It's within the check.", "ωB97M-V": 304.2, "PBE0-D3(BJ)": 288.3, "r²SCAN-D4": 287.1, "ωB97M(2)": 304.3, "CCSD(T)": 303.1}, {"member": "PMeCl2 (X = Me)", "note": "It's within the check.", "ωB97M-V": 299.2, "PBE0-D3(BJ)": 286.6, "r²SCAN-D4": 268.0, "ωB97M(2)": 301.1, "CCSD(T)": 291.7}, {"member": "PEtCl2 (X = Et)", "note": "It's within the check.", "ωB97M-V": 289.6, "PBE0-D3(BJ)": 275.4, "r²SCAN-D4": 256.4, "ωB97M(2)": 293.8, "CCSD(T)": 286.1}, {"member": "P(nPr)Cl2 (X = nPr, propyl)", "note": "It's within the check.", "ωB97M-V": 291.0, "PBE0-D3(BJ)": 276.6, "r²SCAN-D4": 258.0, "ωB97M(2)": 295.9, "CCSD(T)": 288.2}, {"member": "P(iPr)Cl2 (X = iPr, isopropyl)", "note": "It's within the check.", "ωB97M-V": 280.5, "PBE0-D3(BJ)": 263.8, "r²SCAN-D4": 245.0, "ωB97M(2)": 287.2, "CCSD(T)": 280.6}, {"member": "P(iBu)Cl2 (X = iBu, isobutyl)", "note": "It's within the check.", "ωB97M-V": 292.3, "PBE0-D3(BJ)": 278.0, "r²SCAN-D4": 258.8, "ωB97M(2)": 296.8, "CCSD(T)": 288.9}, {"member": "P(tBu)Cl2 (X = tBu, tert-butyl)", "note": "It's within the check.", "ωB97M-V": 274.5, "PBE0-D3(BJ)": 254.0, "r²SCAN-D4": 235.7, "ωB97M(2)": 283.0, "CCSD(T)": 276.8}, {"member": "P(CF3)Cl2 (X = CF3, trifluoromethyl)", "note": "It's within the check.", "ωB97M-V": 274.5, "PBE0-D3(BJ)": 248.2, "r²SCAN-D4": 241.6, "ωB97M(2)": 272.1, "CCSD(T)": 266.2}, {"member": "P(vinyl)Cl2 (X = vinyl, vinyl)", "ωB97M-V": 331.7, "PBE0-D3(BJ)": 318.9, "r²SCAN-D4": 300.6, "ωB97M(2)": 335.9, "CCSD(T)": 326.8}, {"member": "PPhCl2 (X = Ph)", "ωB97M-V": 338.4, "PBE0-D3(BJ)": 323.6, "r²SCAN-D4": 304.0, "ωB97M(2)": 343.7, "CCSD(T)": 334.1}, {"member": "P(SiH3)Cl2 (X = SiH3, silyl)", "note": "It's within the check.", "ωB97M-V": 257.8, "PBE0-D3(BJ)": 244.7, "r²SCAN-D4": 231.4, "ωB97M(2)": 256.4, "CCSD(T)": 251.5}, {"member": "P(SiMe3)Cl2 (X = SiMe3, trimethylsilyl)", "note": "It's within the check.", "ωB97M-V": 289.8, "PBE0-D3(BJ)": 272.5, "r²SCAN-D4": 259.1, "ωB97M(2)": 287.3, "CCSD(T)": 282.0}, {"member": "PFCl2 (X = F)", "note": "It's within the check.", "ωB97M-V": 491.3, "PBE0-D3(BJ)": 468.7, "r²SCAN-D4": 477.3, "ωB97M(2)": 486.7, "CCSD(T)": 481.9}, {"member": "PCl3 (X = Cl)", "note": "It's within the check. ωB97M-V is 9% from this reaction's measured enthalpy, which is 356 kJ/mol by the data of Luo, Bond Dissociation Energies, CRC Handbook of Chemistry and Physics (2010), Tables 2 to 4. Either may be at fault.", "ωB97M-V": 324.3, "PBE0-D3(BJ)": 316.3, "r²SCAN-D4": 315.9, "ωB97M(2)": 319.1, "CCSD(T)": 310.7}, {"member": "PCl2Br (X = Br)", "note": "It's within the check.", "ωB97M-V": 250.0, "PBE0-D3(BJ)": 253.9, "r²SCAN-D4": 254.1, "ωB97M(2)": 256.3, "CCSD(T)": 250.2}, {"member": "PCl2I (X = I)", "note": "It's within the check.", "ωB97M-V": 177.8, "PBE0-D3(BJ)": 187.3, "r²SCAN-D4": 183.2, "ωB97M(2)": 187.6, "CCSD(T)": 183.4}, {"member": "PCl2(NCO) (X = NCO, isocyanato)", "ωB97M-V": 349.0, "PBE0-D3(BJ)": 343.2, "r²SCAN-D4": 332.7, "ωB97M(2)": 353.6, "CCSD(T)": 342.7}, {"member": "PCl2(NH2) (X = NH2, amido)", "ωB97M-V": 345.0, "PBE0-D3(BJ)": 329.3, "r²SCAN-D4": 316.7, "ωB97M(2)": 345.5, "CCSD(T)": 334.0}, {"member": "PCl2(NHMe) (X = NHMe, methylamido)", "ωB97M-V": 328.5, "PBE0-D3(BJ)": 311.5, "r²SCAN-D4": 297.1, "ωB97M(2)": 331.9, "CCSD(T)": 323.2}, {"member": "PCl2(NHtBu) (X = NHtBu, tert-butylamido)", "ωB97M-V": 327.1, "PBE0-D3(BJ)": 311.0, "r²SCAN-D4": 296.2, "ωB97M(2)": 330.8, "CCSD(T)": 321.3}, {"member": "PCl2(NMe2) (X = NMe2, dimethylamido)", "ωB97M-V": 306.2, "PBE0-D3(BJ)": 289.1, "r²SCAN-D4": 273.4, "ωB97M(2)": 312.5, "CCSD(T)": 304.9}, {"member": "PCl2(NEtMe) (X = NEtMe, ethylmethylamido)", "ωB97M-V": 305.3, "PBE0-D3(BJ)": 288.3, "r²SCAN-D4": 272.2, "ωB97M(2)": 311.4, "CCSD(T)": 304.4}, {"member": "PCl2(NEt2) (X = NEt2, diethylamido)", "ωB97M-V": 303.8, "PBE0-D3(BJ)": 287.0, "r²SCAN-D4": 270.1, "ωB97M(2)": 310.1, "CCSD(T)": 303.4}, {"member": "PCl2(NiPr2) (X = NiPr2, diisopropylamido)", "ωB97M-V": 305.6, "PBE0-D3(BJ)": 287.3, "r²SCAN-D4": 269.4, "ωB97M(2)": 309.6, "CCSD(T)": 301.4}, {"member": "PCl2(hmds) (X = hmds, bis(trimethylsilyl)amido)", "ωB97M-V": 363.7, "PBE0-D3(BJ)": 347.2, "r²SCAN-D4": 326.9, "ωB97M(2)": 367.9, "CCSD(T)": 360.3}, {"member": "PCl2(OH) (X = OH, hydroxo)", "ωB97M-V": 410.4, "PBE0-D3(BJ)": 391.3, "r²SCAN-D4": 389.0, "ωB97M(2)": 410.7, "CCSD(T)": 402.5}, {"member": "PCl2(OMe) (X = OMe, methoxo)", "ωB97M-V": 364.6, "PBE0-D3(BJ)": 341.4, "r²SCAN-D4": 335.9, "ωB97M(2)": 370.0, "CCSD(T)": 366.9}, {"member": "PCl2(OEt) (X = OEt, ethoxo)", "ωB97M-V": 365.8, "PBE0-D3(BJ)": 342.8, "r²SCAN-D4": 337.1, "ωB97M(2)": 372.3, "CCSD(T)": 369.5}, {"member": "PCl2(OiPr) (X = OiPr, isopropoxo)", "ωB97M-V": 376.4, "PBE0-D3(BJ)": 353.0, "r²SCAN-D4": 347.1, "ωB97M(2)": 381.4, "CCSD(T)": 377.6}, {"member": "PCl2(OtBu) (X = OtBu, tert-butoxo)", "ωB97M-V": 361.5, "PBE0-D3(BJ)": 339.0, "r²SCAN-D4": 332.6, "ωB97M(2)": 365.3, "CCSD(T)": 361.6}, {"member": "PCl2(OSiMe3) (X = OSiMe3, trimethylsiloxo)", "ωB97M-V": 432.7, "PBE0-D3(BJ)": 411.4, "r²SCAN-D4": 402.2, "ωB97M(2)": 435.1, "CCSD(T)": 431.8}, {"member": "PCl2(SH) (X = SH, sulfanyl)", "ωB97M-V": 262.1, "PBE0-D3(BJ)": 257.1, "r²SCAN-D4": 250.5, "ωB97M(2)": 261.1, "CCSD(T)": 253.4}, {"member": "PCl2(SMe) (X = SMe, methanethiolato)", "ωB97M-V": 260.9, "PBE0-D3(BJ)": 254.8, "r²SCAN-D4": 247.6, "ωB97M(2)": 262.2, "CCSD(T)": 255.7}], "agreement": {"margin": 4.0, "all methods": {"on_each_member's_sign": {"agree": 33, "disagree": 0}, "on_each_pair's_order": {"agree": 463, "disagree": 24, "too_close_to_tell": 41}}, "PBE0-D3(BJ) against ωB97M-V": {"on_each_member's_sign": {"agree": 33, "disagree": 0}, "on_each_pair's_order": {"agree": 478, "disagree": 6, "too_close_to_tell": 44}, "mean_difference": -15.0, "mean_absolute_difference_as_percent_of_the_mean_size": 4.9, "mean_absolute_difference_in_changes_between_members_as_percent_of_their_mean_size": 12.5}, "r²SCAN-D4 against ωB97M-V": {"on_each_member's_sign": {"agree": 33, "disagree": 0}, "on_each_pair's_order": {"agree": 475, "disagree": 14, "too_close_to_tell": 39}, "mean_difference": -26.1, "mean_absolute_difference_as_percent_of_the_mean_size": 8.4, "mean_absolute_difference_in_changes_between_members_as_percent_of_their_mean_size": 17.9}, "ωB97M(2) against ωB97M-V": {"on_each_member's_sign": {"agree": 33, "disagree": 0}, "on_each_pair's_order": {"agree": 496, "disagree": 0, "too_close_to_tell": 32}, "mean_difference": 3.12, "mean_absolute_difference_as_percent_of_the_mean_size": 1.3, "mean_absolute_difference_in_changes_between_members_as_percent_of_their_mean_size": 6.4}, "CCSD(T) against ωB97M-V": {"on_each_member's_sign": {"agree": 33, "disagree": 0}, "on_each_pair's_order": {"agree": 492, "disagree": 0, "too_close_to_tell": 36}, "mean_difference": -3.6, "mean_absolute_difference_as_percent_of_the_mean_size": 1.4, "mean_absolute_difference_in_changes_between_members_as_percent_of_their_mean_size": 8.0}}}, {"quantity": "the length of the bond that breaks, in Å", "methods_and_checks": ["Relaxed in PBE0-D3(BJ), in the DFT code. On 33 measured gas-phase bond lengths, PBE0-D3(BJ) is off by a mean of 0.009 Å (0.5%), and passes the marks that were set beforehand."], "members": [{"member": "PHCl2 (X = H)", "PBE0-D3(BJ)": 1.421}, {"member": "PMeCl2 (X = Me)", "PBE0-D3(BJ)": 1.824}, {"member": "PEtCl2 (X = Et)", "PBE0-D3(BJ)": 1.835}, {"member": "P(nPr)Cl2 (X = nPr, propyl)", "PBE0-D3(BJ)": 1.833}, {"member": "P(iPr)Cl2 (X = iPr, isopropyl)", "PBE0-D3(BJ)": 1.849}, {"member": "P(iBu)Cl2 (X = iBu, isobutyl)", "PBE0-D3(BJ)": 1.837}, {"member": "P(tBu)Cl2 (X = tBu, tert-butyl)", "PBE0-D3(BJ)": 1.865}, {"member": "P(CF3)Cl2 (X = CF3, trifluoromethyl)", "PBE0-D3(BJ)": 1.909}, {"member": "P(vinyl)Cl2 (X = vinyl, vinyl)", "PBE0-D3(BJ)": 1.803}, {"member": "PPhCl2 (X = Ph)", "PBE0-D3(BJ)": 1.816}, {"member": "P(SiH3)Cl2 (X = SiH3, silyl)", "PBE0-D3(BJ)": 2.28}, {"member": "P(SiMe3)Cl2 (X = SiMe3, trimethylsilyl)", "PBE0-D3(BJ)": 2.297}, {"member": "PFCl2 (X = F)", "PBE0-D3(BJ)": 1.582}, {"member": "PCl3 (X = Cl)", "PBE0-D3(BJ)": 2.048}, {"member": "PCl2Br (X = Br)", "PBE0-D3(BJ)": 2.221}, {"member": "PCl2I (X = I)", "PBE0-D3(BJ)": 2.451}, {"member": "PCl2(NCO) (X = NCO, isocyanato)", "PBE0-D3(BJ)": 1.681}, {"member": "PCl2(NH2) (X = NH2, amido)", "PBE0-D3(BJ)": 1.663}, {"member": "PCl2(NHMe) (X = NHMe, methylamido)", "PBE0-D3(BJ)": 1.654}, {"member": "PCl2(NHtBu) (X = NHtBu, tert-butylamido)", "PBE0-D3(BJ)": 1.657}, {"member": "PCl2(NMe2) (X = NMe2, dimethylamido)", "PBE0-D3(BJ)": 1.656}, {"member": "PCl2(NEtMe) (X = NEtMe, ethylmethylamido)", "PBE0-D3(BJ)": 1.653}, {"member": "PCl2(NEt2) (X = NEt2, diethylamido)", "PBE0-D3(BJ)": 1.649}, {"member": "PCl2(NiPr2) (X = NiPr2, diisopropylamido)", "PBE0-D3(BJ)": 1.647}, {"member": "PCl2(hmds) (X = hmds, bis(trimethylsilyl)amido)", "PBE0-D3(BJ)": 1.66}, {"member": "PCl2(OH) (X = OH, hydroxo)", "PBE0-D3(BJ)": 1.604}, {"member": "PCl2(OMe) (X = OMe, methoxo)", "PBE0-D3(BJ)": 1.591}, {"member": "PCl2(OEt) (X = OEt, ethoxo)", "PBE0-D3(BJ)": 1.588}, {"member": "PCl2(OiPr) (X = OiPr, isopropoxo)", "PBE0-D3(BJ)": 1.584}, {"member": "PCl2(OtBu) (X = OtBu, tert-butoxo)", "PBE0-D3(BJ)": 1.574}, {"member": "PCl2(OSiMe3) (X = OSiMe3, trimethylsiloxo)", "PBE0-D3(BJ)": 1.573}, {"member": "PCl2(SH) (X = SH, sulfanyl)", "PBE0-D3(BJ)": 2.108}, {"member": "PCl2(SMe) (X = SMe, methanethiolato)", "PBE0-D3(BJ)": 2.079}]}]}